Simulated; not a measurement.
{"formula": "AgCuIn2Te4", "space_group": "I-42m", "property": "phonon spectrum", "method": {"name": "harmonic phonons by finite displacements in r²SCAN+rVV10", "program": "The DFT code for the forces and phonopy 4.13 for the interpolation, with our own scripts for the force constants and sums", "known_error": "In our tests of r²SCAN on insulators without moments, the highest optical frequency at Γ, without any longitudinal shift, was typically 1.3% from the measured one (91 crystals) and the entropy at 298 K 1.2% (62), with nine in ten within about 6 and 4%, but one soft polar mode was 30% too low."}, "notes": ["The force constants are from frozen waves at 4 distinct wavevectors, on a superlattice that is at least 12 Å across.", "The band gap in r²SCAN+rVV10 is too small for Born charges, so the LO–TO splitting is left out near Γ, and the top of each band of modes may be too low. So may the highest frequency, and any gap between the bands may be too wide or not be real.", "The sums over the modes are given whether or not the crystal survives to each temperature, and leave out anharmonicity and thermal expansion.", "An instability between the calculated wavevectors could be missed, as could a weak one to a uniform strain.", "The Debye temperature is that of a Debye spectrum with the same mean frequency, and can lie far from the usual one, which rests on the sound waves.", "The dispersion's lines are in the reciprocal axes of the conventional cell, and run from Γ up to the wave that doubles the primitive cell. A point with * is interpolated, which is least sure for the lowest branches, and can make a real mode imaginary. Without the LO–TO splitting, its longitudinal modes may be too low at ζ = 0, and any interpolated point is less sure.", "Wavevectors q are in the reciprocal axes of the conventional cell.", "The values leave out spin–orbit coupling.", "The remaining notes are on the crystal's structure and ground state.", "The ground state's two gaps alone don't show whether spin–orbit coupling has inverted the bands.", "r²SCAN+rVV10 puts Cu's and Ag's filled d levels too high, so such a compound's gap is typically 0.6 to 1.1 eV too narrow, and can close.", "With spin–orbit coupling a gap in r²SCAN+rVV10 is usually too narrow, unless the bands are inverted, so it needn't be nearer the real one than the gap without."], "caution": "Some of these results are doubtful; see the notes after them.", "values": {"has_imaginary_modes": false, "highest_frequency_cm-1": 190, "optical_frequencies_at_gamma_cm-1": [35, 35, 44, 54, 63, 63, 117, 122, 122, 126, 127, 138, 154, 154, 159, 159, 163, 170, 170, 174, 179], "frequencies_at_zone_boundary_cm-1": {"q = (1/2, 1/2, 0)": [27, 30, 31, 33, 34, 39, 54, 57, 93, 105, 110, 113, 133, 141, 141, 156, 157, 160, 162, 163, 165, 170, 174, 182], "q = (0, 0, 1)": [32, 32, 32, 38, 38, 40, 50, 50, 75, 86, 126, 126, 131, 137, 138, 157, 157, 160, 160, 165, 166, 170, 170, 190], "q = (1/2, 0, 1/2)": [33, 36, 41, 46, 50, 51, 57, 61, 84, 86, 110, 110, 128, 134, 143, 156, 157, 163, 165, 165, 170, 171, 174, 174]}, "dispersion_cm-1": {"(ζ, 0, 0)": {"ζ = 0": [0, 0, 0, 35, 35, 44, 54, 63, 63, 117, 122, 122, 126, 127, 138, 154, 154, 159, 159, 163, 170, 170, 174, 179], "ζ = 1/4*": [21, 26, 40, 41, 42, 47, 50, 61, 62, 111, 111, 118, 130, 133, 138, 156, 157, 158, 164, 165, 169, 170, 173, 176], "ζ = 1/2*": [32, 38, 40, 44, 52, 54, 56, 59, 79, 95, 101, 116, 126, 135, 143, 156, 159, 162, 164, 167, 168, 173, 173, 174], "ζ = 3/4*": [33, 36, 39, 43, 45, 46, 52, 52, 80, 90, 109, 121, 131, 134, 143, 158, 159, 162, 164, 165, 166, 171, 172, 183], "ζ = 1": [32, 32, 32, 38, 38, 40, 50, 50, 75, 86, 126, 126, 131, 137, 138, 157, 157, 160, 160, 165, 166, 170, 170, 190]}, "(ζ, ζ, 0)": {"ζ = 0": [0, 0, 0, 35, 35, 44, 54, 63, 63, 117, 122, 122, 126, 127, 138, 154, 154, 159, 159, 163, 170, 170, 174, 179], "ζ = 1/8*": [15, 16, 31, 36, 40, 45, 52, 61, 62, 113, 117, 120, 130, 131, 137, 155, 155, 160, 161, 165, 169, 170, 173, 178], "ζ = 1/4*": [25, 32, 36, 37, 46, 50, 55, 59, 61, 106, 113, 119, 130, 135, 139, 157, 158, 160, 160, 168, 170, 170, 170, 177], "ζ = 3/8*": [30, 33, 34, 37, 41, 42, 49, 59, 82, 105, 113, 114, 132, 139, 140, 156, 158, 160, 161, 164, 168, 170, 173, 180], "ζ = 1/2": [27, 30, 31, 33, 34, 39, 54, 57, 93, 105, 110, 113, 133, 141, 141, 156, 157, 160, 162, 163, 165, 170, 174, 182]}, "(0, 0, ζ)": {"ζ = 0": [0, 0, 0, 35, 35, 44, 54, 63, 63, 117, 122, 122, 126, 127, 138, 154, 154, 159, 159, 163, 170, 170, 174, 179], "ζ = 1/4*": [11, 11, 22, 36, 36, 42, 52, 61, 61, 115, 123, 123, 127, 128, 137, 155, 155, 159, 159, 164, 170, 170, 173, 181], "ζ = 1/2*": [22, 22, 37, 37, 37, 45, 48, 56, 56, 108, 124, 124, 129, 132, 137, 156, 156, 159, 159, 165, 170, 170, 170, 185], "ζ = 3/4*": [29, 29, 34, 38, 38, 42, 52, 52, 63, 96, 126, 126, 130, 135, 138, 157, 157, 159, 159, 165, 167, 170, 170, 189], "ζ = 1": [32, 32, 32, 38, 38, 40, 50, 50, 75, 86, 126, 126, 131, 137, 138, 157, 157, 160, 160, 165, 166, 170, 170, 190]}}, "density_of_states": {"bin_width_cm-1": 10, "percent_of_modes": [0, 0, 3, 11, 10, 8, 2, 1, 1, 2, 5, 5, 3, 7, 3, 10, 16, 10, 1]}, "mean_frequency_cm-1": 110, "mean_frequency_by_element_cm-1": {"Ag": 81, "Cu": 125, "In": 114, "Te": 112}, "debye_temperature_of_the_mean_frequency_K": 211, "widest_gap_cm-1": 8, "branch_groups": [{"branches": 15, "range_cm-1": [0, 146], "kinetic_energy_percent": {"Te": 52, "In": 20, "Ag": 19}}, {"branches": 9, "range_cm-1": [154, 190], "kinetic_energy_percent": {"Te": 47, "In": 34, "Cu": 18}}], "zero_point_energy_meV_per_atom": 20.5, "vibrational_free_energy_meV_per_atom": {"50 K": 19, "100 K": 11, "200 K": -19, "298 K": -60, "600 K": -232, "1000 K": -519}, "vibrational_entropy_J_per_K_mol_atoms": {"50 K": 9.2, "100 K": 20.5, "200 K": 35.7, "298 K": 45.2, "600 K": 62.4, "1000 K": 75.1}, "isochoric_heat_capacity_J_per_K_mol_atoms": {"50 K": 12.3, "100 K": 19.8, "200 K": 23.4, "298 K": 24.2, "600 K": 24.8, "1000 K": 24.9}, "isochoric_specific_heat_at_298_K_J_per_g_K": 0.213, "mean_on_site_force_constant_N_per_m": {"Ag": 55, "Cu": 68, "In": 109, "Te": 115}, "rms_displacement_along_one_axis_at_298_K_Å": {"Ag": 0.169, "Cu": 0.146, "In": 0.126, "Te": 0.122}, "rms_displacement_along_one_axis_at_0_K_Å": {"Ag": 0.053, "Cu": 0.054, "In": 0.044, "Te": 0.041}, "rms_displacement_by_axis_at_298_K_Å": {"Ag": {"c": 0.187, "perpendicular to c": 0.16}, "Cu": {"c": 0.147, "perpendicular to c": 0.145}, "In": {"c": 0.129, "perpendicular to c": 0.125}, "Te": {"c": 0.119, "perpendicular to c": 0.124}}}, "structure": {"cell": {"a": 6.332, "c": 12.583}, "sites": [["Ag", "2a", 0, 0, 0], ["Cu", "2b", 0, 0, 0.5], ["In", "4d", 0, 0.5, 0.25], ["Te", "8i", 0.2365, 0.2365, 0.3855]], "relaxed_in": "r²SCAN+rVV10", "starting_structure": "a calculated one from the Alexandria database"}, "ground_state": {"method": "r²SCAN+rVV10", "program": "dft", "energy_above_hull_meV_per_atom": 4, "magnetic_order": "none"}, "notes_on_the_results": {"notes": ["With so small a gap the electrons are smeared by 0.15 eV, as a metal's are, which can put some of them across it.", "The zone's boundary is listed only where a wave doubles the cell. The softest mode there has 51% of its kinetic energy on Te, 36% on Ag and 12% on Cu, and moves the atoms mostly perpendicular to c. Ag moves furthest."]}, "run_times": {"this_property": ["r²SCAN+rVV10 single point (8 atoms, 8×8×8 k-mesh): 51 s on 4 vCPUs (AMD EPYC).", "r²SCAN+rVV10 single point, 34 runs: from 34 s (8 atoms, 8×8×8 k-mesh) to 1.8 min (16 atoms, 256 k-points) on 16 vCPUs (AMD EPYC), summing to 43 min.", "phonopy, phonon spectrum and thermal properties from given force constants (8 atoms): 2 s on 4 vCPUs (Intel Xeon).", "phonopy, phonon density of states from given force constants (8 atoms): 1 s on 4 vCPUs (Intel Xeon).", "phonopy, phonon dispersion from given force constants (8 atoms): 1 s on 4 vCPUs (Intel Xeon).", "Together these used 12 vCPU-hours."]}}